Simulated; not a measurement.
{"formula": "YAgS2", "space_group": "Pnma", "property": "band gap under pressure", "method": {"name": "r²SCAN, from cells of slightly less and more volume with the shape and atoms relaxed, at 0 K", "program": "dft", "known_error": "In our tests of r²SCAN on nine mostly stiff crystals without moments, the gap's dE/d ln V was on average 1.0 eV from the measured one and its dE/dP 7 meV per GPa, though a soft crystal's error per GPa can be many times that."}, "notes": ["The remaining notes are on the crystal's structure and ground state.", "r²SCAN puts Cu's and Ag's filled d levels too high, so such a compound's gap is typically 0.6 to 1.1 eV too narrow, and can close."], "caution": "Some of these results are doubtful; see the notes after them.", "values": {"gap_slope_with_pressure_meV_per_GPa": null, "gap_slope_with_log_volume_eV": null, "least_direct_gap_slope_with_log_volume_eV": -1.03, "hydrostatic_bulk_modulus_GPa": 60.4}, "structure": {"cell": {"a": 13.459, "b": 4.059, "c": 6.684}, "sites": [["Ag", "4c", 0.0718, 0.25, 0.0792], ["Y", "4c", 0.363, 0.25, 0.0108], ["S", "4c", 0.0369, 0.25, 0.713], ["S", "4c", 0.2205, 0.25, 0.301]], "relaxed_in": "r²SCAN", "starting_structure": "a guess, made by putting other elements into another crystal's structure, and relaxing or resizing it with learned potentials"}, "ground_state": {"method": "r²SCAN", "program": "dft", "energy_above_hull_meV_per_atom": 0, "band_gap_eV": 2.57, "magnetic_order": "none"}, "notes_on_the_results": {"notes": ["With 2% less and more volume (steps of 0.02 in ln V), and the shape and atoms relaxed, the pressure changes by +1.25 and −1.16 GPa, which is a bulk modulus of 60.4 GPa. Each 1% of volume changes a by 0.38%, b by 0.29% and c by 0.33%.", "The r²SCAN gap changes by +10 meV when squeezed and by −20 meV when stretched. Those make no single slope, as the bottom of the conduction bands moves to another k-point when squeezed. The squeezed side alone gives a dE/d ln V of −0.50 eV and the stretched side −0.98, and neither counts as a result.", "The least direct gap changes by +22 meV when squeezed and by −20 meV when stretched, so its dE/d ln V is −1.03 eV and its dE/dP is 17.1 meV per GPa."]}, "run_times": {"this_property": ["r²SCAN relaxation in a fixed cell, 8 runs (16 atoms, 96 k-points): from 15 s (3 steps) to 41 s (5 steps) on 16 vCPUs (Intel Xeon), summing to 3.3 min.", "r²SCAN single point with band energies, 3 runs (16 atoms, 24 k-points): from 8 s (bands at 40 k-points) to 10 s (bands at 39 k-points) on 16 vCPUs (Intel Xeon), summing to 26 s.", "Together these used 60 vCPU-minutes."]}}